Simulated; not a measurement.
{"formula": "Ag2VO2(AsO4)", "space_group": "P-1", "property": "point defect", "of": {"defect": "Mo on As's site"}, "method": {"name": "HSE06 supercell at one k-point, with the atoms held where r²SCAN left them after a search in PBEsol, and corrected for its size", "program": "VASP 6.6.1, with our DFT code for the band gap and the permittivities, and pydefect 0.10.1 for the correction"}, "notes": ["Charges from +1 to −1 were calculated, in a supercell of 100 atoms whose images lie 9.8 Å apart. There, at one mean-value k-point, away from Γ, VASP relaxed eleven defect structures with PBEsol, and then, with r²SCAN, the best at each charge that the defect held. A relaxation stops, often at its first step in the second functional, once it is predicted to gain under 4 meV more in the first or 8 meV in the second, and that gain is counted. One that runs out of steps may have up to 50 meV left. The size correction (after Kumagai and Oba) uses a static permittivity of 9 to 27 by axis.", "Only the nearest neighbours are listed, so longer bonds may be left out.", "In such a compound of V, HSE06's gap may be too wide as well as too narrow, and the levels' depths err with it.", "The remaining notes are on the crystal's structure and ground state.", "r²SCAN puts Cu's and Ag's filled d levels too high, so such a compound's gap is typically 0.8 to 1.5 eV too narrow, and can close."], "caution": "Some of these results are doubtful; see the notes after them.", "structure": {"cell": {"a": 6.424, "b": 6.376, "c": 7.098, "alpha": 92.69, "beta": 115.85, "gamma": 89.47}, "sites": [["Ag", "2i", 0.1098, 0.3851, 0.2106], ["Ag", "2i", 0.3136, 0.5956, 0.6514], ["V", "2i", 0.1196, 0.08, 0.7296], ["As", "2i", 0.3461, 0.8504, 0.1906], ["O", "2i", 0.0022, 0.7952, 0.4999], ["O", "2i", 0.1653, 0.9966, 0.2579], ["O", "2i", 0.2103, 0.2685, 0.9083], ["O", "2i", 0.2259, 0.8114, 0.926], ["O", "2i", 0.3963, 0.6191, 0.3075], ["O", "2i", 0.4075, 0.0053, 0.7201]], "relaxed_in": "r²SCAN", "starting_structure": "a calculated one from the Materials Project"}, "values": {"host_band_gap_eV": 2.91, "stable_charges": [1, 0], "transition_levels": [{"charges": "+1/0", "above_valence_band_eV": 1.97, "below_conduction_band_eV": 0.94}]}, "ground_state": {"method": "r²SCAN", "program": "our DFT code", "energy_above_hull_meV_per_atom": 1, "magnetic_order": "none"}, "notes_on_the_results": {"notes": ["VASP then ran HSE06 on three of the defect's structures and on the perfect cell, with the atoms held. Those are the states that were stable in r²SCAN or might become so, with any other spin that lay lowest in PBEsol but that neither of the two could hold, and the hybrid hasn't tested any other charge. The valence-band top is the perfect cell's highest level, moved by r²SCAN's step from its k-point to the true top, and the gap of 2.9 eV is HSE06's by our DFT code.", "As the Fermi level rises through the gap, the defect's charge goes from +1 to 0. (+1/0) lies 1.97 eV above the valence-band top and 0.94 eV below the conduction-band bottom. No negative state was found to be stable in the gap (though the crossing (0/−1) lies only 0.20 eV inside the conduction band).", "Counting from the valence-band top, the study from r²SCAN's energies, in the same gap, has (+1/0) at 2.32 eV; (0/−1) unsettled at 2.64 eV. That study's energy at a charge of 0 isn't plain r²SCAN's, whose self-interaction tends to spread a carrier. The trapped electron's energy is taken from its orbital, as calculated in the same structure without that carrier.", "At a charge of +1, it has 4 O at 1.77 Å, where As had 4 O at 1.69 Å. At a charge of 0, with one unpaired electron and 82% of the atoms' spin on one V, it has 4 O at 1.77 Å, where As had 4 O at 1.69 Å.", "At a charge of 0, HSE06 leaves a force of 1.6 eV/Å, net of any in the perfect cell, on an atom, so that state might gain up to some tenths of an eV by relaxing. With self-interaction taken out, the study in r²SCAN traps an electron 0.59 eV from the conduction-band bottom, at a charge of 0. Methods can differ by half an eV or more on such a carrier, even on one structure.", "Where Mo has a partly filled d or f shell, its levels are less sure, since its structures and spins come from semilocal functionals, and a hybrid too can misplace such a shell. At a charge of −1 the extra electrons spread widely from each of the search's usual starting structures that settled in PBEsol, whose conduction band lies too low. So four distorted starting structures were relaxed again at a k-point where that band lies 0.15 eV higher. The lowest structure that kept those electrons localised was relaxed in r²SCAN at the usual k-point, and kept them there too.", "The remaining notes are on the crystal's structure and ground state.", "The crystal's relaxation moved far from the starting structure."], "on_the_method": {"known_error": "Twenty donors' levels were 0.13 eV from measured ones on average, but the eight deeper than 0.1 eV were 0.3 off and the worst 1.2."}}, "run_times": {"this_property": ["Our DFT code, r²SCAN single point (20 atoms, 36 k-points): 11 s on 4 vCPUs (AMD EPYC).", "Our DFT code, HSE06 single point with band energies (20 atoms, 36 k-points, bands at 8 k-points): 3.4 min on 16 vCPUs (AMD EPYC).", "Our DFT code, r²SCAN single point with band energies (20 atoms, 72 k-points, bands at 4 k-points): 10 s on 16 vCPUs (AMD EPYC).", "Our DFT code, r²SCAN DFPT Γ-point phonons, permittivity and Born charges with their ground state (20 atoms, 72 k-points, further k-points of its own for the field's response): 2.2 min on 16 vCPUs (AMD EPYC).", "Our DFT code, r²SCAN DFPT Γ-point phonons with their ground state (20 atoms, 240 k-points): 4.2 min on 16 vCPUs (AMD EPYC).", "pydefect, finite-size charge corrections, 20 runs: 2 to 5 s each on 4 vCPUs (AMD EPYC), summing to 60 s.", "Its runs, timed or not, include those on the perfect crystal, and the semilocal search for the defect's structures."]}}